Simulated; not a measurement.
{"fragment": "SiClCH3", "formula": "SiCH3Cl", "face": "NiSi(010)", "about": "Part of a network of reactions for the thermal atomic layer deposition of NiSi on itself. The slab was cut from the crystal at rev-vdW-DF2's lattice (a = 5.156, b = 3.364, c = 5.600 Å), and is 6.7 Å thick, with its lowest 40% of atoms held and Ni and Si outermost. In rev-vdW-DF2 its surface energy is 16% above that of the lowest face that was tried, (111), at chemical potentials midway between those of the film's equilibria with its two neighbouring solids. In rev-vdW-DF2's tests of this slab with Cl, CO and an adatom, a finer k-mesh than the energies' moved an energy of adsorption by up to 0.01 eV (0.9%), a wider cell (where the site was the same) by 0.05 eV (3.9%), and more held layers by 0.03 eV (2.3%), where the percentages are of those energies' mean size. Large adsorbates in the wide cell also shift the top atoms sideways, by up to 0.5 Å, which those tests don't cover. ", "method": "Plane-wave PAW DFT. rev-vdW-DF2 made the structures and vibrations, from starts that learned potentials proposed, and r²SCAN+rVV10, optB88-vdW and RPBE are single points on those structures. optB88-vdW is close kin to rev-vdW-DF2, so their agreement shows little, and RPBE has no dispersion, so it binds large fragments too weakly. A star marks what is adsorbed. Each fragment is alone in its cell on a clean face, where a film that grows is crowded and rough. Energies are electronic, with no zero-point energy unless they say so. The slab is Ni40Si40, with its lowest 32 atoms held, in a cell of 1.16 nm² by 22.5 Å, with a dipole correction. Its k-mesh is 2×2 shifted for structures and 3×3 shifted for energies, which are extrapolated from a Gaussian smearing of 0.2 eV. Each energy had a search for lower electronic states. rev-vdW-DF2's also tested for a magnet, and the other methods have spin only where it found one. Free molecules and solids were relaxed in rev-vdW-DF2 too, in cells and meshes of their own, and each method has one cutoff for them and the slab. Atoms count as bonded within 1.22 times the sum of their covalent radii plus 0.1 Å, and hollows of different stacking aren't told apart. Wavenumbers are with the slab held still, so by the reduced mass the stretch of a bond to one of its atoms is too low, by up to about half where that atom is much the lighter.", "search": "The learned potential PET-MAD relaxed 112 starts, which were made by docking it at random sites. It then tried 64 changes to the lowest. Another learned potential relaxed 144 more starts. DFT relaxed 3 of the proposed structures.", "known_errors": ["Against 9 binding energies of H, O and small molecules on Ru, Rh and Ir, derived from measurements, the mean absolute error was 0.33 eV (29% of the mean size) in rev-vdW-DF2, 0.49 (43%) in r²SCAN+rVV10, 0.33 (29%) in optB88-vdW and 0.29 (25%) in RPBE. In rev-vdW-DF2, all of them were too strong. RPBE's error is mostly that of NH₃ and two alkanes, which it binds too weakly or not at all. In rev-vdW-DF2, 7 differences between them of over 0.2 eV (0.61 on average) were 25% off, and 100% had the right sign. So rev-vdW-DF2 missed our pass mark (0.2 eV and 25%, with differences under 50% off and 85% right in sign). Trends between faces are barely tested. No measured case had a halogen, a precursor or a large ligand, or was on Mo or a compound.", "A random 75 early fragments were searched again, about three times as hard and from another seed. In rev-vdW-DF2 that found a state over 0.1 eV lower (3% of a mean formation energy) in 6 of them, by at most 0.8 eV. The larger ones among them had had about 50 to 65 starts on PET-MAD, where later ones have 112."], "first_starts_that_became_something_else_on_PET-MAD": {"SiCH3* + Cl*": 21}, "formation_energy_eV": {"reaction": "CH4(g) + SiH4(g) + HCl(g) → SiClCH3* + 3 H2(g)", "rev-vdW-DF2": -1.82, "r²SCAN+rVV10": -2.04, "optB88-vdW": -1.81, "RPBE": -0.95, "range": "1.09 eV, 66% of their mean size (0.23 eV without RPBE)", "signs": "agree"}, "in_rev-vdW-DF2": {"bonded": "Si to 2 Si; Cl to 1 Ni", "bonds_to_the_slab_Å": {"Si5–Si(s)": [2.34, 2.36], "Cl6–Ni(s)": [2.48]}, "own_bonds_Å": {"C1–H2": 1.1, "C1–H3": 1.1, "C1–H4": 1.1, "C1–Si5": 1.87, "Si5–Cl6": 2.17}, "bader_charge_e": -0.08, "bader_charges_e": {"C1": -0.73, "H2": 0.04, "H3": 0.03, "H4": 0.03, "Si5": 1.25, "Cl6": -0.7}, "work_function_eV": {"clean": 5.01, "with_it": 4.63}, "d_band_centre_of_the_bonded_atoms_when_clean_eV": -1.77, "largest_move_of_a_slab_atom_Å": 0.23, "wavenumbers_cm-1": "76 90 101 128 134 160 259 304 401 691 738 755 1219 1389 1392 2937 3021 3028", "poses_and_their_eV_above_it_on_the_structures_mesh": [["Si to 2 Si; Cl to 1 Ni", 0.0], ["Si to 2 Si; Cl to 1 Ni", 0.08], ["Si to 2 Ni and 1 Si; Cl to 1 Si", 0.3]], "structure_Å": "C1 0.00 0.00 3.28; H2 -0.63 -0.69 3.87; H3 0.24 0.88 3.89; H4 0.94 -0.51 3.01; Si5 -0.89 0.53 1.71; Cl6 -2.68 1.56 2.34; Si(s) 0.17 1.86 0.08; Si(s) -1.95 -0.70 0.03; Ni(s) -3.54 1.07 0.07"}, "run_times": ["a search for a fragment's poses with the learned potential PET-MAD (86 atoms): 436 s on 16 vCPUs (AMD EPYC).", "relaxations with a learned potential, and not DFT (86 atoms): 24 s on one shared H100.", "rev-vdW-DF2 relaxation of a slab, 4 runs (80 to 86 atoms): 40 to 212 s each on 16 vCPUs (AMD EPYC, Intel Xeon).", "rev-vdW-DF2 single point on a slab, with a search for lower electronic states, 3 runs (80 to 86 atoms): 25 to 340 s each on 16 vCPUs (AMD EPYC, Intel Xeon).", "r²SCAN+rVV10 single point on a slab, with a search for lower electronic states, 2 runs (80 to 86 atoms): 243 to 329 s each on 16 vCPUs (Intel Xeon).", "optB88-vdW single point on a slab, with a search for lower electronic states, 2 runs (80 to 86 atoms): 48 to 67 s each on 16 vCPUs (AMD EPYC, Intel Xeon).", "RPBE single point on a slab, with a search for lower electronic states, 2 runs (80 to 86 atoms): 28 to 65 s each on 16 vCPUs (AMD EPYC).", "rev-vdW-DF2 force constants of an adsorbate by finite differences in the DFT code (86 atoms): 1,027 s on 16 vCPUs (AMD EPYC)."]}